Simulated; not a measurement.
{"formula": "ZrTaMn2Ir2Al2", "space_group": "P-4m2", "property": "plasma frequency and Fermi velocity", "method": {"name": "r²SCAN", "program": "The DFT code and BoltzTraP2 26.3.1", "known_error": "In our tests on 28 metals, its plasma frequencies missed the measured ones by 13% in the median and were mostly too high, most of all in the magnets Fe and FeSn, at 1.7 and 2.6 times the measured."}, "notes": ["BoltzTraP2 interpolated the bands from 704 irreducible k-points. The sums over the Fermi surface are at 300 K, without spin–orbit coupling. The plasma frequency is Drude's, unscreened. All electrons are taken to have one mean free path λ, which isn't calculated. Correlations that make electrons heavier are left out.", "These are the figures of the magnetic order that is given, and can change much with that order.", "The remaining notes are on the crystal's structure and ground state.", "r²SCAN can give a metal moments that are too large, or that the real one lacks, and can choose the wrong order."], "structure": {"cell": {"a": 4.426, "c": 6.315}, "sites": [["Zr", "1a", 0, 0, 0], ["Ta", "1c", 0.5, 0.5, 0.5], ["Mn", "2g", 0, 0.5, 0.258], ["Ir", "2g", 0, 0.5, 0.7395], ["Al", "1b", 0.5, 0.5, 0], ["Al", "1d", 0, 0, 0.5]], "relaxed_in": "r²SCAN", "starting_structure": "a calculated one from the Open Quantum Materials Database"}, "values": {"plasma_frequency_eV": 2.58, "rms_fermi_velocity_1e5_m_per_s": 2.67, "resistivity_times_mean_free_path_1e-16_ohm_m2": 20.7, "lowest_plasma_frequency_eV": 2.51, "highest_plasma_frequency_eV": 2.71, "resistivity_times_mean_free_path_along_best_axis_1e-16_ohm_m2": 18.4, "resistivity_times_mean_free_path_along_worst_axis_1e-16_ohm_m2": 22.1}, "ground_state": {"method": "r²SCAN", "program": "dft", "energy_above_hull_meV_per_atom": 85, "magnetic_order": "antiferromagnetic"}, "notes_on_the_results": {"notes": ["The plasma frequency is 2.51 eV in the ab plane and 2.71 along c, with a root mean square of 2.58. On their own k-mesh, these sums have 0.55 states per eV and atom at the Fermi level.", "The resistivity times λ is 22.1 × 10⁻¹⁶ Ω m² in the ab plane and 18.4 along c, with a harmonic mean of 20.7."]}, "run_times": {"this_property": ["r²SCAN single point with band energies, 5 runs (8 atoms, 720 k-points, spin-polarised): from 28 s (bands at 123 k-points) to 70 s (bands at 704 k-points) on 16 vCPUs (Intel Xeon), summing to 4.7 min.", "BoltzTraP2, band interpolation and Boltzmann transport, 3 runs (8 atoms, 12 bands): from 5 s (123 irreducible k-points) to 6 s (704 irreducible k-points) on 4 vCPUs (Intel Xeon), summing to 17 s.", "Together these used 77 vCPU-minutes."]}}